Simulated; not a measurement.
{"formula": "BiTeO4", "space_group": "C2", "property": "band gap", "method": {"name": "HSE06, without phonons or spin–orbit coupling, but for the values that name the coupling", "program": "dft", "known_error": "In our tests on 56 compounds of Tl, Pb or Bi, HSE06 without spin–orbit coupling missed the measured gap by 0.5 eV on average, and was usually too wide."}, "notes": ["The change that spin–orbit coupling makes to the gap is from HSE06 made self-consistent with it.", "In our tests on 16 gaps under 4 eV, HSE06 with the coupling was 0.2 eV narrower than measured on average, and it can be 1 eV narrower in an ionic crystal.", "Coordinates of k are in the reciprocal axes of the conventional cell."], "values": {"band_gap_eV": 3.74, "gap_type": "indirect", "valence_top_at": "zone-boundary point k = (0.5, 0.5, −0.5)", "conduction_bottom_at": "zone-boundary point k = (1, 0, 0)", "least_direct_gap_eV": 3.88, "least_direct_gap_at": "zone-boundary point k = (0.5, 0.5, −0.5)", "band_gap_with_spin_orbit_eV": 3.54, "least_direct_gap_with_spin_orbit_eV": 3.72}, "structure": {"cell": {"a": 12.788, "b": 5.608, "c": 10.306, "beta": 114.56}, "sites": [["Bi", "2a", 0, 0, 0], ["Bi", "2b", 0, 0.0673, 0.5], ["Bi", "4c", 0.2251, 0.5085, 0.0986], ["Te", "4c", -0.0006, 0.552, 0.2493], ["Te", "4c", 0.2328, 0.6301, 0.6354], ["O", "4c", 0.0685, 0.767, 0.4058], ["O", "4c", 0.0784, 0.331, 0.9065], ["O", "4c", 0.1003, 0.6675, 0.1662], ["O", "4c", 0.0989, 0.3019, 0.3584], ["O", "4c", 0.1033, 0.7924, 0.874], ["O", "4c", 0.111, 0.4527, 0.6699], ["O", "4c", 0.1833, 0.9416, 0.6541], ["O", "4c", 0.1849, 0.148, 0.1585]], "relaxed_in": "r²SCAN", "starting_structure": "a calculated one from the Alexandria database"}, "ground_state": {"method": "r²SCAN", "program": "dft", "energy_above_hull_meV_per_atom": 0, "band_gap_eV": 3.0, "band_gap_with_spin_orbit_eV": 2.82, "magnetic_order": "none"}, "run_times": {"this_property": ["HSE06 single point with band energies, 2 runs (24 atoms, bands at 4 k-points): 36 s (12 k-points) and 69 s (30 k-points) on 16 vCPUs (AMD EPYC).", "HSE06+SOC single point with band energies (24 atoms, 12 k-points, bands at 4 k-points): 3.5 min on 32 vCPUs (AMD EPYC).", "Together these used 2.3 vCPU-hours."]}}